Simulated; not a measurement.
{"material": "amorphous Sb₅₃Ge₇Se₂₇Te₁₃", "family": "selector and phase-change alloys", "design": {"base": "Sb", "second": "Se", "second_percent": 27, "third": "Te", "third_percent": 13, "fourth": "Ge", "fourth_percent": 7}, "nominal_atomic_percent": {"Ge": 7.0, "Sb": 53.0, "Se": 27.0, "Te": 13.0}, "method": "One cell of this glass, which learned potentials quenched from the melt and DFT then relaxed. One cell's values scatter about the glass's. The melts were cooled under a load, which was chosen to bring six trial glasses near their measured densities. So fast a quench leaves more disorder than a real glass has, and the composition may really crystallise or unmix. VASP then calculated the cells in r²SCAN+rVV10 at one k-point, without spin. A cell counts as relaxed if no force is over 0.15 eV/Å. A learned potential proposes how the ions follow a strain or a field, and directions in which it slides are pinned. That can leave one cell's modulus a fifth too high. The moduli are Voigt's averages, an upper bound. Neighbours are counted within 0.4 Å of the sum of their covalent radii but not across four-membered rings, and their means are over the atoms. The mean bond length averages each kind of bond's median. The formation energy is from the elements' crystals and molecules, whose runs had their own cutoff and k-meshes, with no correction. The electrons' responses are plain r²SCAN's. The spectrum is of independent electrons on a finer mesh, with the empty bands raised by HSE06's shift. Tauc's line is fitted where α is 100,000 to 400,000 per cm. The index is at 1550 nm, from that spectrum alone. The index leaves out the defects' absorption, below the Tauc gap or under 0.25 eV in r²SCAN. A nearly gapless cell's index can be a fifth from the others'.", "check_against_measurements": {"summary": "Against measurements on chalcogenide films and glasses, this method's mean error, and its root-mean-square error in a change, were: density 3% low and 4% (32 cases, and 1 with no value); Young's modulus 14% low and 20% (32 cases); index 7% high and 11% (18 cases); dielectric constant κ 4% high and 24% (8 cases, and 2 with no value); Tauc gap 22% low and 29% (27 cases). Over amorphous materials of all sorts, they were 1% high and 2% for 50 bond lengths, and 1% high and 13% for 53 coordination numbers. Between like materials the Tauc gap did no better than predicting no change. There were too few cases to judge dielectric constant κ. No formation energy or thermal conductivity was compared.", "properties": {"density": {"bar": "met", "least_change_taken_as_resolved": "10%"}, "Young's modulus": {"bar": "missed, with an error in a change of 20%, against a bar of 13% and 44% for predicting no change", "least_change_taken_as_resolved": "22%"}, "refractive index": {"bar": "missed, with an error in a change of 11%, against a bar of 3.5% and 22% for predicting no change", "least_change_taken_as_resolved": "13%"}, "mean bond length": {"bar": "missed, with an error in a change of 2.7% among films, against a bar of 2% and 22% for predicting no change", "least_change_taken_as_resolved": "4%"}, "mean coordination number": {"bar": "missed, with an error in a change of 13% (15% among films), against a bar of 10% and 69% for predicting no change", "least_change_taken_as_resolved": "17%"}}, "failed": {"Tauc gap, between like materials": "an error in a change of 29%, against a bar of 9% and 24% for predicting no change"}}, "atoms_in_the_cell": {"Ge": 7, "Sb": 54, "Se": 27, "Te": 13}, "density_g_per_cm3": 5.559, "youngs_modulus_gpa": 24.819, "mean_coordination": 2.792, "mean_bond_length_angstrom": 2.755, "formation_energy_ev_per_atom": -0.031, "refractive_index": 4.577, "tauc_gap_ev": 0.744, "bulk_modulus_gpa": 16.892, "shear_modulus_gpa": 9.887, "hse06_gap_between_levels_at_gamma_ev": 0.89, "failures": ["It gave no response to a field. The electrons didn't reach self-consistency."], "structure_from_the_learned_potential": {"cubic_cell_side_angstrom": 14.544, "positions_angstrom": {"Ge": [[12.846, 4.291, 6.714], [1.613, 11.298, 13.928], [14.532, 13.285, 9.346], [10.823, 2.167, 9.299], [9.266, 0.832, 6.148], [12.534, 13.536, 10.904], [11.099, 8.418, 14.052]], "Sb": [[2.02, 7.929, 5.263], [12.427, 2.261, 4.952], [5.105, 4.395, 0.733], [0.538, 4.314, 13.571], [7.048, 7.538, 11.362], [8.771, 5.364, 12.273], [10.331, 13.656, 14.407], [3.467, 9.005, 11.954], [10.856, 10.614, 7.779], [1.727, 13.793, 0.433], [12.809, 4.022, 2.626], [10.962, 0.547, 2.237], [2.739, 12.883, 6.486], [12.932, 12.808, 5.179], [2.305, 13.619, 10.675], [9.585, 9.841, 4.105], [2.103, 6.513, 0.067], [10.363, 7.689, 8.04], [0.02, 7.672, 1.677], [9.023, 4.459, 1.956], [8.625, 7.47, 5.75], [7.731, 1.183, 2.459], [7.507, 11.714, 1.598], [0.774, 0.615, 12.659], [7.93, 9.603, 13.293], [0.503, 2.631, 1.37], [4.214, 3.997, 10.823], [0.363, 5.897, 3.994], [4.948, 1.787, 1.971], [0.698, 2.68, 9.149], [12.862, 9.69, 11.171], [8.319, 0.675, 11.412], [13.945, 9.766, 13.932], [8.376, 4.769, 7.071], [7.088, 13.314, 3.969], [10.562, 6.059, 3.953], [5.953, 13.752, 9.006], [2.03, 6.413, 7.969], [13.015, 12.991, 2.309], [5.352, 11.143, 10.17], [5.759, 8.29, 7.22], [3.264, 2.188, 4.35], [0.593, 11.062, 5.943], [6.4, 8.021, 0.605], [12.707, 6.955, 6.342], [2.394, 4.326, 2.664], [8.993, 6.716, 0.195], [6.76, 3.353, 5.134], [2.448, 13.699, 3.703], [0.83, 7.761, 12.334], [4.553, 14.133, 14.53], [7.582, 9.65, 9.055], [3.56, 9.581, 3.371], [4.294, 4.115, 6.4]], "Se": [[4.93, 12.488, 1.974], [8.613, 2.797, 9.825], [5.717, 0.678, 11.155], [7.763, 14.381, 0.185], [9.878, 2.867, 4.962], [1.634, 11.225, 11.5], [6.677, 5.314, 2.836], [3.467, 9.869, 14.5], [7.027, 9.335, 2.819], [8.381, 11.123, 7.003], [0.084, 0.196, 3.864], [11.673, 1.213, 11.31], [12.146, 4.104, 9.027], [1.945, 5.235, 10.417], [9.67, 13.483, 4.802], [10.618, 11.525, 1.311], [13.422, 13.339, 13.08], [8.483, 13.51, 9.449], [11.927, 10.197, 5.42], [11.023, 8.238, 2.634], [11.067, 0.482, 7.658], [14.275, 11.102, 8.518], [11.114, 7.835, 11.621], [4.882, 6.667, 12.525], [0.702, 3.882, 6.815], [6.997, 1.09, 6.686], [14.222, 7.39, 8.488]], "Te": [[6.507, 11.929, 12.606], [4.384, 6.454, 4.711], [6.158, 5.773, 8.577], [10.751, 11.639, 11.148], [0.079, 0.42, 7.423], [12.703, 6.187, 0.158], [1.244, 11.096, 2.88], [4.755, 11.035, 5.512], [11.485, 2.687, 0.435], [3.393, 1.923, 8.931], [7.171, 3.358, 13.465], [3.14, 2.848, 13.206], [3.294, 8.873, 8.686]]}}, "structure_relaxed_by_dft": {"cubic_cell_side_angstrom": 14.81, "positions_angstrom": {"Ge": [[13.064, 4.431, 6.755], [1.613, 11.517, 13.985], [14.754, 13.577, 9.385], [10.999, 2.204, 9.402], [9.399, 0.899, 6.21], [12.843, 13.847, 11.032], [11.255, 8.569, 14.338]], "Sb": [[2.079, 7.915, 5.294], [12.629, 2.321, 5.035], [5.231, 4.384, 0.692], [0.602, 4.376, 13.94], [7.05, 7.774, 11.77], [8.792, 5.558, 12.617], [10.572, 14.009, 14.675], [3.493, 9.118, 12.218], [10.939, 10.808, 7.796], [1.874, 13.994, 0.216], [13.091, 4.021, 2.62], [11.248, 0.602, 2.274], [2.728, 13.06, 6.389], [13.159, 13.265, 5.176], [2.366, 13.726, 10.625], [9.547, 9.971, 4.264], [2.063, 6.658, 0.154], [10.679, 7.833, 8.013], [14.789, 7.752, 1.809], [9.23, 4.663, 2.102], [8.777, 7.257, 5.855], [7.79, 1.022, 2.45], [8.305, 11.537, 2.167], [1.024, 0.536, 12.656], [8.003, 9.805, 13.754], [0.567, 2.634, 1.476], [4.176, 4.17, 11.012], [0.488, 5.859, 3.992], [5.041, 1.707, 1.899], [0.563, 2.79, 9.346], [13.092, 9.916, 11.496], [8.488, 0.646, 11.609], [14.229, 9.962, 14.243], [8.537, 4.707, 7.193], [7.152, 13.483, 4.036], [10.802, 6.283, 4.014], [6.08, 13.942, 9.244], [2.017, 6.539, 8.139], [13.292, 13.329, 2.295], [5.458, 11.35, 10.476], [5.887, 8.374, 7.589], [3.485, 2.206, 4.391], [0.433, 11.345, 5.933], [6.488, 8.103, 0.772], [13.089, 7.175, 6.478], [2.548, 4.314, 2.706], [9.131, 6.884, 0.294], [6.888, 3.378, 5.177], [2.493, 13.952, 3.597], [0.826, 7.926, 12.693], [4.765, 14.125, 0.058], [7.684, 9.868, 9.354], [3.483, 9.744, 3.367], [4.425, 4.197, 6.41]], "Se": [[4.986, 12.667, 2.152], [8.807, 2.802, 10.059], [5.868, 0.644, 11.38], [7.998, 14.518, 0.182], [10.06, 2.901, 4.971], [1.655, 11.378, 11.56], [6.878, 5.398, 2.931], [3.502, 10.195, 14.663], [6.86, 9.391, 3.033], [8.385, 11.27, 7.213], [0.136, 0.282, 3.956], [11.979, 1.268, 11.377], [12.204, 4.226, 9.032], [1.906, 5.402, 10.628], [9.756, 13.789, 4.916], [11.188, 11.833, 1.151], [13.843, 13.702, 13.184], [8.627, 13.737, 9.65], [11.933, 10.706, 5.352], [11.052, 8.526, 2.697], [11.211, 0.55, 7.729], [14.413, 11.416, 8.5], [11.28, 8.096, 11.897], [4.878, 6.796, 12.828], [0.656, 4.006, 7.002], [7.165, 1.195, 6.856], [14.474, 7.489, 8.719]], "Te": [[6.679, 12.139, 12.882], [4.541, 6.577, 4.881], [6.423, 5.825, 8.834], [11.068, 11.941, 11.338], [0.062, 0.567, 7.562], [12.849, 6.372, 0.274], [1.243, 11.39, 2.85], [4.651, 11.115, 5.56], [11.896, 2.614, 0.411], [3.281, 2.014, 9.277], [7.231, 3.449, 13.614], [3.193, 3.054, 13.522], [3.417, 8.944, 8.923]]}}, "run_times": ["melt and quench on a learned NEP in LAMMPS, and an anneal on PET-MAD-S 1.6, 6 runs (99 to 101 atoms): 990 to 1,607 s each on 4 vCPUs (AMD EPYC).", "r²SCAN+rVV10 relaxation in VASP, 6 runs (99 to 101 atoms): 497 to 2,903 s each on 16 vCPUs (AMD EPYC, Intel Xeon).", "r²SCAN response to a field in VASP (99 atoms): 8,650 s on 16 vCPUs (AMD EPYC).", "r²SCAN+rVV10 force constants in VASP (99 atoms): 626 s on 16 vCPUs (AMD EPYC).", "r²SCAN+rVV10 elastic constants in VASP, with no result: 3,734 s on 16 vCPUs (AMD EPYC).", "HSE06 levels in VASP, 4 runs (99 to 101 atoms): 195 to 265 s each on 16 vCPUs (AMD EPYC, Intel Xeon).", "r²SCAN optical spectrum in VASP, 4 runs (99 to 101 atoms): 574 to 934 s each on 16 vCPUs (AMD EPYC).", "r²SCAN response to a field in VASP, with no result, 3 runs: 127 to 11,694 s each on 16 vCPUs (AMD EPYC).", "r²SCAN+rVV10 elastic constants in VASP, 5 runs (99 to 101 atoms): 1,058 to 1,572 s each on 16 vCPUs (AMD EPYC)."]}